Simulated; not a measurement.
{"material": "amorphous Hf₇₂Zr₁₇Ti₁₁ oxide", "family": "amorphous high-κ oxides", "design": {"base": "Hf", "second": "Zr", "second_percent": 17, "third": "Ti", "third_percent": 11, "fourth": null, "fourth_percent": 0, "nitrogen": 0}, "nominal_atomic_percent": {"Hf": 24.0, "O": 66.67, "Ti": 3.67, "Zr": 5.67}, "method": "One cell of this glass, which learned potentials quenched from the melt and DFT then relaxed. One cell's values scatter about the glass's. Springs kept the hot anions from pairing. So fast a quench leaves more disorder than a real glass has, and the composition may really crystallise or unmix. VASP then calculated the cells in r²SCAN+rVV10 at one k-point, without spin. A cell counts as relaxed if no force is over 0.15 eV/Å. A learned potential proposes how the ions follow a strain or a field, and directions in which it slides are pinned. That can leave one cell's modulus a fifth too high. The moduli are Voigt's averages, an upper bound. Neighbours are counted within 1.32 times the cation's usual distance to its three nearest anions, and their means are over the cations. The mean bond length averages each kind of bond's median. The formation energy is from the elements' crystals and molecules, whose runs had their own cutoff and k-meshes, with no correction. The electrons' responses are plain r²SCAN's. The spectrum is of independent electrons on a finer mesh, with the empty bands raised by HSE06's shift. Tauc's line is fitted where α is 30,000 to 200,000 per cm, and no gap is given where it ends well below the cells' lowest transitions. The index is at 633 nm, from ε∞ in a finite field, with that spectrum's dispersion.", "check_against_measurements": {"summary": "Against measurements on dense films and bulk glasses of oxides and oxynitrides, this method's mean error, and its root-mean-square error in a change, were: density 1% low and 5% (45 cases); Young's modulus 18% low and 21% (29 cases); index 1% high and 3% (34 cases); dielectric constant κ 3% low and 37% (76 cases); Tauc gap 13% low and 23% (31 cases, and 1 with no value). Over amorphous materials of all sorts, they were 1% high and 2% for 50 bond lengths, and 1% high and 13% for 53 coordination numbers. No formation energy or thermal conductivity was compared.", "properties": {"density": {"bar": "met", "least_change_taken_as_resolved": "12%"}, "Young's modulus": {"bar": "missed, with an error in a change of 21% (23% among films), against a bar of 11% and 64% for predicting no change", "least_change_taken_as_resolved": "26%"}, "refractive index": {"bar": "missed, with an error in a change of 4.1% among films, against a bar of 3.5% and 19% for predicting no change", "least_change_taken_as_resolved": "7%"}, "dielectric constant κ": {"bar": "missed, with an error in a change of 37% (45% among films), against a bar of 15% and 90% for predicting no change", "least_change_taken_as_resolved": "57%"}, "Tauc gap": {"bar": "missed, with an error in a change of 23%, against a bar of 9% and 39% for predicting no change", "least_change_taken_as_resolved": "26%"}, "mean bond length": {"bar": "missed, with an error in a change of 2.7% among films, against a bar of 2% and 22% for predicting no change", "least_change_taken_as_resolved": "4%"}, "mean coordination number": {"bar": "missed, with an error in a change of 13% (15% among films), against a bar of 10% and 69% for predicting no change", "least_change_taken_as_resolved": "17%"}}}, "atoms_in_the_cell": {"Hf": 24, "O": 68, "Ti": 4, "Zr": 6}, "density_g_per_cm3": 8.016, "youngs_modulus_gpa": 143.533, "mean_coordination": 6.176, "mean_bond_length_angstrom": 2.085, "formation_energy_ev_per_atom": -3.677, "static_dielectric_constant": 20.458, "refractive_index": 2.132, "tauc_gap_ev": 4.269, "bulk_modulus_gpa": 132.432, "shear_modulus_gpa": 54.395, "electronic_dielectric_constant": 4.396, "hse06_gap_between_levels_at_gamma_ev": 4.716, "failures": [], "structure_from_the_learned_potential": {"cubic_cell_side_angstrom": 10.833, "positions_angstrom": {"Hf": [[1.168, 6.995, 3.493], [6.172, 7.951, 8.307], [0.912, 6.358, 10.405], [8.99, 10.636, 3.952], [3.387, 5.257, 8.392], [4.192, 8.886, 5.295], [2.243, 1.527, 8.651], [8.873, 9.485, 10.167], [0.909, 9.073, 1.084], [8.541, 7.215, 1.843], [5.251, 4.161, 0.692], [7.319, 7.905, 4.892], [1.347, 0.338, 3.644], [4.922, 6.829, 2.878], [8.914, 4.786, 5.457], [0.525, 6.363, 6.957], [8.013, 2.327, 0.059], [10.529, 4.246, 2.178], [4.057, 1.345, 5.056], [6.208, 9.83, 1.995], [5.831, 0.351, 9.471], [3.359, 1.081, 0.849], [1.755, 3.318, 6.255], [7.411, 2.61, 3.526]], "O": [[10.756, 4.852, 0.277], [5.911, 8.186, 6.345], [2.231, 5.318, 6.535], [1.434, 4.927, 3.125], [3.652, 3.062, 1.045], [1.608, 1.519, 10.571], [6.888, 5.809, 8.347], [3.147, 1.758, 6.796], [10.303, 6.064, 8.716], [9.918, 1.95, 9.964], [0.067, 6.39, 5.046], [7.58, 8.871, 0.968], [2.024, 10.645, 1.664], [6.971, 6.781, 3.044], [0.762, 8.449, 6.869], [8.101, 9.706, 5.691], [1.063, 2.659, 1.934], [5.208, 0.28, 0.857], [8.911, 0.982, 7.42], [5.237, 9.104, 9.805], [7.965, 5.764, 0.62], [3.533, 8.899, 7.196], [4.489, 4.746, 2.884], [6.112, 2.449, 10.14], [10.619, 4.204, 6.622], [8.125, 3.661, 6.941], [7.403, 0.522, 2.69], [4.505, 6.937, 8.806], [2.93, 10.389, 4.788], [4.859, 4.375, 9.52], [3.138, 7.543, 4.024], [8.051, 1.332, 5.002], [5.242, 6.284, 4.871], [8.567, 8.743, 3.397], [4.549, 8.5, 1.61], [1.474, 10.504, 8.283], [10.101, 7.877, 0.261], [9.389, 2.601, 1.488], [3.866, 0.857, 9.607], [5.409, 10.812, 5.667], [10.737, 10.654, 5.084], [1.645, 7.154, 1.403], [7.704, 0.367, 10.407], [6.833, 3.255, 1.629], [5.662, 8.881, 3.795], [9.284, 3.742, 3.768], [0.531, 1.796, 7.342], [8.229, 3.749, 9.429], [8.392, 6.616, 5.897], [4.943, 4.387, 6.902], [10.396, 0.571, 2.647], [0.711, 8.937, 3.091], [10.104, 6.265, 2.604], [2.799, 5.699, 10.383], [5.584, 2.455, 4.326], [2.146, 8.629, 10.211], [7.873, 7.86, 9.394], [7.041, 4.355, 4.655], [5.107, 6.169, 0.877], [2.176, 3.556, 8.395], [9.725, 9.454, 8.452], [3.356, 1.397, 3.034], [6.794, 10.029, 8.047], [6.226, 1.63, 7.722], [1.436, 2.173, 4.568], [10.436, 10.448, 0.291], [3.43, 3.548, 4.94], [1.858, 6.821, 8.467]], "Ti": [[0.008, 1.446, 0.791], [7.118, 0.334, 6.54], [2.073, 8.744, 8.153], [5.197, 4.502, 5.012]], "Zr": [[2.779, 3.448, 2.974], [10.591, 10.541, 7.107], [6.334, 3.673, 8.255], [8.457, 5.919, 9.555], [9.629, 2.728, 8.004], [3.974, 7.617, 10.696]]}}, "structure_relaxed_by_dft": {"cubic_cell_side_angstrom": 10.817, "positions_angstrom": {"Hf": [[1.17, 6.981, 3.486], [6.168, 7.936, 8.294], [0.903, 6.342, 10.384], [8.983, 10.618, 3.941], [3.384, 5.254, 8.373], [4.2, 8.872, 5.285], [2.236, 1.524, 8.632], [8.854, 9.472, 10.157], [0.899, 9.054, 1.083], [8.526, 7.201, 1.838], [5.263, 4.159, 0.693], [7.325, 7.905, 4.887], [1.352, 0.327, 3.632], [4.915, 6.825, 2.874], [8.905, 4.789, 5.448], [0.511, 6.348, 6.944], [7.995, 2.317, 0.075], [10.517, 4.229, 2.185], [4.045, 1.343, 5.048], [6.201, 9.824, 1.989], [5.818, 0.349, 9.463], [3.351, 1.088, 0.845], [1.748, 3.315, 6.24], [7.404, 2.61, 3.532]], "O": [[10.732, 4.834, 0.279], [5.915, 8.181, 6.335], [2.228, 5.318, 6.515], [1.442, 4.919, 3.122], [3.664, 3.064, 1.044], [1.609, 1.534, 10.551], [6.868, 5.803, 8.332], [3.143, 1.754, 6.788], [10.284, 6.052, 8.706], [9.897, 1.954, 9.958], [0.053, 6.354, 5.027], [7.564, 8.857, 0.964], [2.01, 10.635, 1.647], [6.958, 6.776, 3.047], [0.761, 8.432, 6.839], [8.111, 9.693, 5.683], [1.076, 2.642, 1.938], [5.203, 0.29, 0.852], [8.894, 0.985, 7.414], [5.24, 9.095, 9.796], [7.927, 5.742, 0.627], [3.53, 8.892, 7.186], [4.506, 4.742, 2.88], [6.093, 2.447, 10.138], [10.606, 4.206, 6.616], [8.113, 3.667, 6.937], [7.404, 0.527, 2.68], [4.49, 6.936, 8.779], [2.935, 10.369, 4.775], [4.852, 4.381, 9.515], [3.135, 7.537, 4.006], [8.042, 1.329, 4.997], [5.215, 6.29, 4.873], [8.572, 8.725, 3.381], [4.545, 8.5, 1.609], [1.466, 10.484, 8.26], [10.073, 7.859, 0.278], [9.385, 2.592, 1.494], [3.856, 0.857, 9.588], [5.409, 10.799, 5.659], [10.731, 10.639, 5.068], [1.62, 7.128, 1.408], [7.69, 0.363, 10.387], [6.83, 3.241, 1.637], [5.664, 8.871, 3.791], [9.268, 3.733, 3.765], [0.524, 1.794, 7.334], [8.203, 3.738, 9.426], [8.39, 6.621, 5.91], [4.927, 4.378, 6.892], [10.382, 0.557, 2.63], [0.717, 8.927, 3.09], [10.082, 6.238, 2.604], [2.789, 5.698, 10.363], [5.579, 2.462, 4.331], [2.12, 8.6, 10.204], [7.863, 7.839, 9.39], [7.033, 4.365, 4.653], [5.088, 6.171, 0.874], [2.177, 3.556, 8.373], [9.714, 9.426, 8.441], [3.359, 1.391, 3.024], [6.79, 10.011, 8.037], [6.219, 1.627, 7.711], [1.444, 2.158, 4.566], [10.423, 10.429, 0.276], [3.427, 3.539, 4.931], [1.843, 6.808, 8.45]], "Ti": [[0.013, 1.438, 0.786], [7.11, 0.34, 6.539], [2.062, 8.725, 8.131], [5.185, 4.503, 4.999]], "Zr": [[2.786, 3.446, 2.962], [10.561, 10.525, 7.087], [6.316, 3.671, 8.244], [8.438, 5.9, 9.546], [9.612, 2.739, 7.999], [3.975, 7.612, 10.679]]}}, "run_times": ["melt and quench on the learned potential PET-MAD-S 1.6 (with VASP's single points, to correct its pressure), 6 runs (99 to 102 atoms): 5,157 to 6,714 s each on 4 vCPUs (AMD EPYC).", "r²SCAN+rVV10 relaxation in VASP, 6 runs (99 to 102 atoms): 468 to 1,798 s each on 16 vCPUs (AMD EPYC).", "r²SCAN response to a field in VASP, 4 runs (99 to 102 atoms): 1,265 to 2,575 s each on 16 vCPUs (AMD EPYC, Intel Xeon).", "r²SCAN+rVV10 force constants in VASP, 4 runs (99 to 102 atoms): 853 to 1,504 s each on 16 vCPUs (AMD EPYC).", "r²SCAN+rVV10 elastic constants in VASP, 6 runs (99 to 102 atoms): 1,027 to 1,794 s each on 16 vCPUs (AMD EPYC, Intel Xeon).", "HSE06 levels in VASP, 4 runs (99 to 102 atoms): 214 to 394 s each on 16 vCPUs (AMD EPYC, Intel Xeon).", "r²SCAN optical spectrum in VASP, 4 runs (99 to 102 atoms): 653 to 1,142 s each on 16 vCPUs (AMD EPYC)."]}